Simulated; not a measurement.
{"material": "amorphous SiO₂/largely crystalline HfO₂ with an oxide layer of 75% Sn and 25% Sc", "family": "dipole layers between amorphous silica and largely crystalline hafnia", "design": {"dopant": "Sc", "codopant": "Sn", "share": 75}, "added_cations_1e14_per_cm2": {"Sc": 1.81, "Sn": 5.44}, "method": "Learned potentials made this structure. NEP89 quenched the two films, and PET-MAD relaxed them, and then, with every mass set to 25 u, melted the middle of the stack at 5000 K, held it at 3200 K for 4.5 ps, cooled it to 1400 K in 9 ps and then to 100 K, and relaxed it. r²SCAN at 500 eV (PAW, Γ point, dipole correction) then relaxed it for up to 12 steps, towards 0.12 eV/Å. Atoms tagged 0 stayed where the potentials put them, and those tagged 2 moved as one body. The undoped stacks' and crystalline oxides' values were calculated beforehand in the DFT code, with the same PAW files. A threshold shift is the vacuum step of a blank, which is the same stack with a layer of HfO₂, less this stack's.", "check_against_measurements": "This method missed its check: for six elements, differences between mean shifts were 0.32 V off, where 0.25 was allowed and predicting no change gives 0.44. That supports a large change's direction, and not its size. The other quantities are unchecked. Measured with Sc alone, in other stacks: −0.05 V for a whole film of its oxide, with fixed charge taken out (Adachi et al., ECS Transactions 11(4), 157, 2007). No measured shift was compared for Sn.", "limits": "There is no silicon channel, gate metal or fixed charge, and the layer was put at the interface by hand. The potentials have no explicit long-range electrostatics. PET-MAD's energies favour large dipoles more than r²SCAN's do, so it probably exaggerates differences between layers. The slab's free faces can set its gap. The melt's height is fixed by an assumed volume for each oxide, which the added thickness mostly repeats.", "note": "This is one small glass. Its step scatters from glass to glass by 0.6 to 1.2 V, depending on the layer, so only the mean of many is a prediction. A state's shares are as the DFT code divides it among the atoms, and another division would give other shares.", "zero_of_the_shifts": "The blank only adds HfO₂ to HfO₂, which should shift nothing, yet its vacuum step lies 0.26 ± 0.05 V from that of the stack with no layer, for an unknown cause. So the zero of these shifts is unsure by about that much, and those from the blank were mostly more negative than the measured ones. This layer's mean shift is negative from the blank and positive from the stack with no layer, so the calculation doesn't show which way it moves a threshold.", "threshold_shift_of_all_cells_V": {"mean": -0.063, "standard_error": 0.071, "cells": 120, "mean_from_the_stack_with_no_layer": 0.221}, "r2SCAN": {"vacuum_step_hafnia_less_silica_eV": -2.215, "slab_gap_eV": 2.359, "highest_filled_state_shares": {"O": 0.96, "Si": 0.03, "Hf": 0.0, "Sc": 0.02, "Sn": 0.0}, "lowest_empty_state_shares": {"O": 0.59, "Si": 0.03, "Hf": 0.05, "Sc": 0.01, "Sn": 0.32}, "threshold_shift_V": 0.833, "largest_force_left_eV_per_angstrom": 0.107, "dopants": {"Sc": {"effective_coordination_number": 3.94, "oxygen_bond_angstrom": 2.029, "share_of_its_oxygens_on_Si": 0.6, "share_of_its_oxygens_on_Hf": 0.2}, "Sn": {"effective_coordination_number": 4.8, "oxygen_bond_angstrom": 2.018, "share_of_its_oxygens_on_Si": 0.4, "share_of_its_oxygens_on_Hf": 0.56}}, "Si_O_Si_bridges": 40, "oxygens_on_one_Si": 16, "O_O_bonds": 0}, "structure_from_the_learned_potentials": {"cell_angstrom": [10.5, 10.5, 29.0], "elements": "O O O O O O O O Si O Si O O O Si O Si O O Si O Si O O Si Si Si O O O Si O O O Si O Si O O O Si O O O O O O O O Si Si Si Si O Si O O O O Si O O Si O Si O Si O O O Si Si Hf O O Hf Hf O O O O Hf O O O O O Hf O Hf O O O O Hf O O Hf O Hf O Hf O O O O O O Hf O O O O Hf Hf Hf O Hf O O Hf O O O Hf O Hf O O O Hf Hf O O Hf O Hf O O O Hf O Hf O Sc O O O O Sn Sn O O O Sn O O O O Sc Sn O O O Sn Sn O", "tags": "00101010110110110010100000011110010101010110100010100010111100111010101121212222121221211112112121121212221122221211212211212212212211211112121111111111111111111111111", "positions_angstrom": [[5.346, 7.885, 5.494], [6.791, 5.822, 5.894], [0.18, 0.026, 12.412], [0.037, 2.566, 6.71], [8.908, 7.44, 10.688], [3.437, 4.273, 8.129], [1.215, 2.349, 14.95], [1.665, 0.792, 5.742], [7.324, 9.866, 13.313], [6.792, 1.881, 10.105], [1.586, 2.216, 6.504], [6.939, 4.466, 9.58], [10.161, 2.562, 12.282], [2.336, 8.826, 7.24], [7.838, 0.81, 9.535], [2.406, 4.48, 12.778], [7.77, 0.373, 6.342], [4.191, 5.452, 5.87], [3.806, 4.844, 15.327], [1.474, 7.513, 7.716], [8.319, 5.626, 12.526], [8.383, 5.905, 6.164], [7.542, 0.557, 7.938], [5.347, 9.317, 7.69], [9.937, 8.491, 5.954], [5.214, 8.133, 8.805], [2.143, 9.734, 5.879], [0.373, 0.399, 16.326], [7.316, 8.575, 12.325], [1.801, 3.311, 10.03], [9.53, 1.096, 11.888], [5.153, 6.782, 7.889], [8.458, 3.424, 8.029], [2.821, 6.758, 11.617], [2.932, 2.97, 8.944], [5.39, 3.69, 11.624], [5.375, 6.476, 6.292], [2.465, 10.007, 13.925], [8.534, 5.994, 7.789], [3.956, 8.385, 9.762], [9.028, 3.075, 6.531], [9.29, 1.192, 10.259], [9.511, 5.0, 10.132], [8.937, 9.77, 6.043], [2.088, 9.203, 11.335], [9.098, 7.178, 5.417], [3.725, 9.862, 5.438], [1.899, 6.135, 6.937], [7.721, 9.82, 10.108], [8.52, 4.809, 8.899], [7.577, 8.375, 10.745], [2.922, 4.879, 6.698], [5.168, 9.394, 6.062], [10.449, 7.977, 7.408], [1.793, 10.339, 12.427], [0.84, 8.941, 5.175], [6.402, 7.754, 9.838], [0.346, 6.046, 12.017], [2.522, 1.243, 12.049], [1.813, 6.04, 12.679], [6.382, 10.398, 5.628], [2.355, 1.893, 7.89], [2.617, 7.923, 10.505], [4.454, 2.646, 9.513], [7.272, 5.698, 13.785], [8.192, 1.866, 5.834], [5.896, 3.26, 10.154], [2.261, 3.598, 5.906], [1.63, 7.378, 9.328], [8.988, 4.465, 5.679], [10.398, 1.891, 15.8], [9.362, 6.045, 11.391], [4.036, 2.422, 23.4], [7.416, 8.674, 17.758], [2.747, 4.176, 23.77], [3.173, 9.486, 19.696], [1.37, 4.174, 22.3], [0.248, 9.425, 22.004], [8.028, 5.918, 21.81], [8.023, 9.419, 21.809], [9.033, 1.966, 14.946], [4.033, 9.422, 23.401], [9.827, 9.448, 18.364], [5.501, 5.923, 22.002], [5.187, 7.672, 23.821], [6.852, 4.171, 20.122], [2.774, 9.423, 21.818], [5.753, 4.319, 18.285], [4.192, 7.718, 19.954], [0.447, 4.224, 18.272], [5.778, 6.124, 13.369], [7.992, 7.671, 23.762], [6.954, 0.494, 20.215], [6.463, 2.188, 18.366], [1.37, 7.675, 22.302], [1.674, 7.754, 20.14], [2.742, 0.673, 23.772], [0.438, 0.698, 18.46], [5.726, 10.278, 13.31], [4.038, 5.922, 23.398], [3.489, 0.429, 16.2], [6.622, 4.174, 22.295], [4.022, 2.518, 14.248], [10.433, 7.675, 23.825], [5.189, 4.173, 23.823], [2.744, 7.676, 23.774], [4.125, 2.827, 17.47], [1.578, 4.301, 20.051], [9.281, 9.422, 23.393], [2.778, 5.926, 21.817], [0.251, 2.425, 22.004], [5.497, 9.425, 22.005], [4.791, 9.442, 18.207], [9.283, 2.424, 23.394], [5.07, 0.903, 17.648], [1.867, 9.378, 15.962], [5.184, 0.674, 23.825], [2.992, 2.564, 19.722], [7.991, 0.675, 23.758], [10.431, 0.674, 23.822], [0.38, 7.71, 18.52], [6.875, 7.814, 20.199], [7.994, 4.176, 23.771], [9.842, 5.962, 18.141], [6.614, 0.674, 22.293], [8.025, 2.432, 21.81], [8.24, 9.371, 19.663], [0.254, 5.926, 22.009], [10.436, 4.172, 23.824], [1.63, 0.62, 20.17], [1.368, 0.674, 22.3], [9.283, 5.922, 23.396], [4.161, 4.187, 19.782], [9.406, 7.61, 19.984], [6.617, 7.674, 22.292], [1.894, 6.222, 18.082], [3.124, 6.01, 19.68], [4.084, 0.902, 19.494], [1.412, 4.482, 16.413], [2.776, 2.42, 21.818], [8.408, 5.813, 19.692], [5.498, 2.425, 22.004], [7.918, 2.314, 19.751], [9.372, 0.959, 19.636], [8.555, 8.1, 15.987], [6.881, 4.041, 14.027], [1.684, 2.409, 18.24], [0.324, 8.051, 16.343], [4.537, 6.042, 18.055], [5.752, 7.67, 18.496], [7.295, 2.722, 15.433], [7.0, 6.011, 18.336], [1.779, 6.673, 14.141], [7.96, 9.439, 14.729], [4.384, 0.597, 14.402], [9.316, 3.91, 19.526], [6.009, 1.205, 15.764], [7.954, 6.51, 15.014], [3.212, 7.985, 16.136], [4.818, 4.415, 13.31], [1.538, 2.934, 11.91], [9.989, 2.565, 17.261], [8.164, 0.625, 12.642], [1.885, 9.537, 18.089], [2.868, 3.113, 15.856], [2.474, 6.184, 15.981], [6.951, 4.066, 16.743]]}, "structure_after_r2SCAN": {"cell_angstrom": [10.5, 10.5, 29.0], "elements": "O O O O O O O O Si O Si O O O Si O Si O O Si O Si O O Si Si Si O O O Si O O O Si O Si O O O Si O O O O O O O O Si Si Si Si O Si O O O O Si O O Si O Si O Si O O O Si Si Hf O O Hf Hf O O O O Hf O O O O O Hf O Hf O O O O Hf O O Hf O Hf O Hf O O O O O O Hf O O O O Hf Hf Hf O Hf O O Hf O O O Hf O Hf O O O Hf Hf O O Hf O Hf O O O Hf O Hf O Sc O O O O Sn Sn O O O Sn O O O O Sc Sn O O O Sn Sn O", "tags": "00101010110110110010100000011110010101010110100010100010111100111010101121212222121221211112112121121212221122221211212211212212212211211112121111111111111111111111111", "positions_angstrom": [[5.346, 7.885, 5.494], [6.791, 5.822, 5.894], [0.144, 0.142, 12.327], [0.037, 2.566, 6.71], [8.952, 7.588, 10.592], [3.437, 4.273, 8.129], [1.172, 2.693, 14.499], [1.665, 0.792, 5.742], [7.278, 10.029, 13.151], [6.826, 1.962, 10.086], [1.586, 2.216, 6.504], [6.946, 4.517, 9.535], [10.131, 2.677, 12.087], [2.336, 8.826, 7.24], [7.817, 0.859, 9.498], [2.368, 4.636, 12.728], [7.77, 0.373, 6.342], [4.191, 5.452, 5.87], [4.015, 4.964, 15.104], [1.474, 7.513, 7.716], [8.311, 5.799, 12.4], [8.383, 5.905, 6.164], [7.542, 0.557, 7.938], [5.347, 9.317, 7.69], [9.937, 8.491, 5.954], [5.214, 8.133, 8.805], [2.143, 9.734, 5.879], [0.411, 0.761, 15.992], [7.354, 8.653, 12.293], [1.854, 3.357, 10.068], [9.513, 1.204, 11.749], [5.153, 6.782, 7.889], [8.458, 3.424, 8.029], [2.852, 6.886, 11.628], [2.932, 2.97, 8.944], [5.352, 3.804, 11.486], [5.375, 6.476, 6.292], [2.455, 10.098, 13.706], [8.534, 5.994, 7.789], [3.964, 8.429, 9.753], [9.028, 3.075, 6.531], [9.312, 1.186, 10.124], [9.535, 5.087, 10.105], [8.937, 9.77, 6.043], [1.966, 9.269, 11.154], [9.098, 7.178, 5.417], [3.725, 9.862, 5.438], [1.899, 6.135, 6.937], [7.587, 9.907, 10.117], [8.52, 4.809, 8.899], [7.571, 8.442, 10.701], [2.922, 4.879, 6.698], [5.168, 9.394, 6.062], [10.449, 7.977, 7.408], [1.746, 10.419, 12.231], [0.84, 8.941, 5.175], [6.412, 7.756, 9.829], [0.338, 6.262, 12.018], [2.516, 1.299, 11.88], [1.806, 6.196, 12.667], [6.382, 10.398, 5.628], [2.355, 1.893, 7.89], [2.61, 7.968, 10.451], [4.48, 2.621, 9.442], [7.222, 5.949, 13.601], [8.192, 1.866, 5.834], [5.891, 3.303, 10.061], [2.261, 3.598, 5.906], [1.645, 7.338, 9.316], [8.988, 4.465, 5.679], [10.383, 2.206, 15.397], [9.395, 6.197, 11.3], [3.973, 2.729, 23.044], [7.296, 8.986, 17.456], [2.684, 4.482, 23.414], [3.086, 9.784, 19.361], [1.307, 4.48, 21.944], [0.185, 9.731, 21.648], [7.965, 6.224, 21.454], [7.959, 9.726, 21.453], [8.99, 2.159, 14.589], [3.97, 9.729, 23.045], [9.718, 9.756, 18.027], [5.438, 6.23, 21.646], [5.124, 7.979, 23.465], [6.775, 4.498, 19.754], [2.711, 9.729, 21.462], [5.67, 4.577, 17.902], [4.106, 7.97, 19.566], [0.376, 4.56, 17.878], [5.749, 6.391, 13.146], [7.929, 7.978, 23.406], [6.897, 0.803, 19.858], [6.332, 2.493, 18.088], [1.306, 7.982, 21.946], [1.589, 8.054, 19.814], [2.678, 0.979, 23.416], [0.394, 0.975, 18.118], [5.666, 10.39, 13.087], [3.975, 6.229, 23.042], [3.4, 0.82, 15.882], [6.558, 4.48, 21.939], [3.921, 2.701, 13.852], [10.37, 7.982, 23.469], [5.126, 4.479, 23.467], [2.681, 7.982, 23.418], [4.036, 3.09, 17.215], [1.512, 4.624, 19.692], [9.218, 9.729, 23.037], [2.715, 6.233, 21.461], [0.188, 2.731, 21.648], [5.434, 9.731, 21.649], [4.692, 9.741, 17.887], [9.22, 2.73, 23.038], [5.008, 1.184, 17.336], [1.782, 9.563, 15.661], [5.121, 0.98, 23.469], [2.934, 2.881, 19.361], [7.928, 0.982, 23.402], [10.368, 0.98, 23.466], [0.279, 8.019, 18.2], [6.779, 8.11, 19.843], [7.931, 4.482, 23.415], [9.713, 6.286, 17.761], [6.551, 0.981, 21.937], [7.962, 2.738, 21.454], [8.13, 9.681, 19.309], [0.19, 6.232, 21.653], [10.372, 4.478, 23.468], [1.548, 0.869, 19.831], [1.305, 0.98, 21.944], [9.22, 6.228, 23.04], [4.098, 4.524, 19.428], [9.305, 7.905, 19.635], [6.554, 7.981, 21.936], [1.764, 6.544, 17.762], [3.004, 6.289, 19.352], [3.982, 1.187, 19.169], [1.647, 4.706, 16.205], [2.713, 2.727, 21.462], [8.294, 6.124, 19.313], [5.435, 2.731, 21.649], [7.854, 2.657, 19.398], [9.302, 1.338, 19.202], [8.5, 8.351, 15.776], [6.811, 4.306, 13.851], [1.558, 2.69, 17.965], [0.195, 8.396, 16.038], [4.353, 6.31, 17.551], [5.629, 7.969, 18.133], [7.314, 2.963, 15.175], [6.815, 6.322, 17.984], [1.873, 6.818, 14.133], [7.867, 9.735, 14.613], [4.317, 0.805, 14.076], [9.244, 4.242, 19.166], [5.942, 1.522, 15.462], [7.876, 6.761, 14.837], [3.241, 8.309, 15.926], [4.776, 4.688, 13.064], [1.548, 3.015, 11.964], [9.963, 3.017, 16.77], [8.121, 0.763, 12.467], [1.789, 9.796, 17.772], [2.888, 3.285, 15.509], [2.839, 6.388, 15.883], [7.1, 4.275, 16.558]]}, "run_times": ["melt and quench of 2 cells with the learned potential PET-MAD, 64 runs (167 atoms): 2,119 to 5,516 s each on 4 vCPUs (AMD EPYC, Intel Xeon).", "r²SCAN relaxation, 127 runs (167 atoms): 116 to 1,240 s each on 16 vCPUs (AMD EPYC, Intel Xeon).", "HSE06 single point, 4 runs (167 atoms): 439 to 842 s each on 16 vCPUs (AMD EPYC, Intel Xeon)."]}